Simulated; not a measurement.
{"material": "amorphous HfSiO₄", "defect": "interstitial C", "method": "These results are calculated by density functional theory, in the hybrid HSE06 unless a key names another functional. The film is modelled by 6 periodic cells, with no surface, which were chosen from 8 for a low energy, a wide gap and few dangling bonds. First the learned potential PET-MAD-S 1.6 quenched them from the melt at about 70 K/ps, with springs to keep hot anions from pairing. r²SCAN then aged each by keeping whichever of over 100 local disturbances lowered it, and r²SCAN+rVV10 relaxed it to zero stress. Plain r²SCAN then relaxed its atoms once more. Each site is a random hollow of a cell. The film only relaxes about the defect, and isn't melted or annealed with it, so an impurity that was there during growth may be bonded otherwise. The search can move the defect by a bond or more, and to another place at each charge. Our plane-wave PAW DFT code relaxed each charge at fixed volume and spin, first in r²SCAN (500 eV) from distorted starts and from the neighbouring charges' structures, and then in HSE06 (450 eV) from the best of those, at Γ. Spin–orbit coupling and zero-point motion are left out. Charged cells have Kumagai and Oba's correction, and vertical levels that of Gake et al., both in our own code, with the film's dielectric constants from perturbation theory in r²SCAN, at Γ in one to three of its cells.", "known_error": "In our tests, mostly on vacancies, H and main-group guests in oxides and nitrides, a site's thermodynamic level in HSE06 moved by 0.05 eV in VASP at the same structures (root mean square), by 0.2 in a cell four times as large, and by 0.2 with 60% more starts, which moved a mean of six sites by 0.1. Most hardly moved, and a few by 1 eV or more. Those starts moved HSE06's vertical levels by 0.4 eV, and formation energies in both HSE06 and r²SCAN by 0.2, apart from two sites in Si₃N₄. Where we compared them, HSE06's gaps of such cells lay from about 1.5 eV under measured ones (SiO₂ and AlN) to about 1 over (Nb₂O₅), so whether a level near an edge is in a real film's gap isn't settled.", "check_against_measurements": "In HSE06, eleven vertical levels in amorphous oxides were 0.9 eV from measured absorption, photoemission and detrapping energies (root mean square), which misses our bar of 0.6, though an absorption also has the attraction that these leave out. The error in a change was 1.2 eV, against 2.1 for predicting none. HSE06's thermodynamic levels in two silicate glasses failed against redox potentials in melts: under 80% of pairs were in order, and changes were worse than predicting none. A melt compensates each charge and these cells don't, and the errors follow the defect's charge, by about 1 eV for each unit.", "definitions": "A level is the Fermi level at which two relaxed charges are equal in energy, whatever barrier lies between them. A vertical level keeps the atoms of its first charge, and has no attraction between electron and hole. Each method's edges are its own highest filled and lowest empty levels of the same cell with nothing added. They can be tail states, and they and the film's own traps can lie on the miscoordinated atoms that a fast quench leaves. U is the level at which a charge gains an electron less that at which it loses one. It is given only at sites where every carrier is on or beside the defect, and the spin on the C changes in both steps with no bond between anions made or broken, so its mean needn't be the difference of the mean levels. A carrier counts as spread if under about half of it lies in a sphere of 15 atoms' volume. So small a cell can't hold a shallow, hydrogen-like state. A state with no unpaired electron is spin-restricted. Each method has its own state of each charge, which is the lowest that it found, except that one with a spread carrier has to be 0.7 eV lower to count, and one with a carrier trapped elsewhere 0.5 eV. Charges that weren't tried can be lower, as the film itself can trap further carriers. A bond is any contact within 0.45 Å of the covalent radii's sum that no third atom bridges at over 80°. Formation energies have the Fermi level at the method's own valence edge, and exchange atoms with graphite. They leave out what the glass itself gained, where undoing the defect shows a gain. If the C held all the change, its formal valence would be the charge. An atom's spin or share is that in its Voronoi cell.", "charges_tried": ["+3", "+2", "+1", "0", "−1", "−2", "−3"], "charges_left_out_as_too_large_for_the_cell": ["+4", "−4"], "site": "5 of 6", "place_angstrom": [11.07, 7.15, 1.85], "the_host_cells_atoms_by_number_of_bonds_in_r2scan": {"Hf": {"5": 5, "6": 9, "7": 4}, "O": {"2": 40, "3": 29, "4": 3}, "Si": {"4": 18}}, "structure_before_relaxing_made_from_the_r2scan_host": {"lattice_angstrom": [[11.917, 0.089, -0.048], [0.1, 10.959, -0.023], [-0.044, -0.022, 11.707]], "positions_angstrom": {"Hf1": [8.77, 1.28, 11.3], "Hf2": [3.52, 7.93, 1.06], "Hf3": [5.63, 10.28, 0.23], "Hf4": [7.26, 10.35, 9.0], "Hf5": [11.68, 1.98, 4.82], "Hf6": [3.83, 9.63, 4.35], "Hf7": [6.43, 8.06, 6.2], "Hf8": [4.87, 8.41, 9.19], "Hf9": [7.52, 6.52, 8.94], "Hf10": [10.15, 3.34, 2.2], "Hf11": [7.11, 8.44, 2.9], "Hf12": [7.24, 3.29, 9.19], "Hf13": [11.33, 5.19, 5.19], "Hf14": [0.29, 3.2, 10.49], "Hf15": [1.76, 10.79, 9.39], "Hf16": [8.92, 8.49, 11.28], "Hf17": [0.06, 0.48, 0.44], "Hf18": [10.35, 4.05, 7.98], "O19": [3.36, 3.97, 8.41], "O20": [3.06, 6.53, 9.05], "O21": [10.43, 0.71, 10.25], "O22": [10.52, 1.32, 3.08], "O23": [12.01, 10.23, 8.63], "O24": [5.75, 6.94, 8.07], "O25": [9.33, 9.65, 9.22], "O26": [10.73, 4.71, 10.14], "O27": [1.11, 6.04, 4.98], "O28": [8.04, 8.33, 4.79], "O29": [8.25, 10.84, 2.82], "O30": [1.53, 7.56, 7.08], "O31": [10.36, 8.79, 5.96], "O32": [9.82, 6.41, 4.9], "O33": [5.85, 2.89, 10.71], "O34": [8.52, 4.91, 8.46], "O35": [10.9, 3.3, 6.06], "O36": [6.68, 6.6, 2.67], "O37": [0.69, 7.6, 9.62], "O38": [2.1, 0.93, 7.92], "O39": [6.04, 6.36, 5.38], "O40": [10.88, 8.17, 11.49], "O41": [10.05, 0.55, 7.5], "O42": [5.52, 9.01, 1.8], "O43": [1.62, 1.9, 5.44], "O44": [7.21, 8.32, 9.88], "O45": [6.12, 0.85, 1.35], "O46": [4.07, 4.96, 10.86], "O47": [11.17, 2.48, 0.46], "O48": [8.79, 6.39, 10.75], "O49": [5.72, 9.12, 4.58], "O50": [7.51, 0.25, 7.24], "O51": [1.34, 0.48, 1.91], "O52": [11.59, 3.72, 3.56], "O53": [8.39, 8.41, 1.4], "O54": [8.7, 1.75, 5.4], "O55": [8.72, 2.66, 7.79], "O56": [5.89, 9.38, 7.68], "O57": [8.45, 2.06, 1.49], "O58": [3.17, 10.62, 5.87], "O59": [5.26, 4.59, 3.55], "O60": [1.71, 7.49, 0.34], "O61": [3.64, 10.64, 0.53], "O62": [10.53, 9.63, 3.43], "O63": [11.61, 11.06, 5.31], "O64": [3.98, 2.03, 6.62], "O65": [7.8, 10.4, 11.31], "O66": [11.17, 5.58, 7.12], "O67": [5.84, 3.29, 7.88], "O68": [8.3, 7.44, 7.07], "O69": [1.64, 4.57, 10.28], "O70": [4.63, 8.21, 11.17], "O71": [11.74, 2.81, 8.69], "O72": [3.7, 0.37, 3.22], "O73": [0.91, 9.76, 11.18], "O74": [3.19, 7.84, 5.03], "O75": [5.96, 4.7, 0.99], "O76": [5.39, 10.35, 9.91], "O77": [4.39, 4.5, 6.05], "O78": [10.21, 10.81, 1.0], "O79": [7.63, 1.3, 9.68], "O80": [8.87, 3.71, 3.67], "O81": [2.84, 9.01, 8.9], "O82": [6.82, 2.05, 3.62], "O83": [2.78, 9.19, 2.49], "O84": [6.51, 5.19, 10.09], "O85": [8.66, 3.46, 10.85], "O86": [9.91, 4.9, 1.0], "O87": [6.94, 3.88, 5.46], "O88": [0.75, 8.63, 4.77], "O89": [1.23, 1.33, 10.74], "O90": [4.13, 6.35, 1.94], "Si91": [8.7, 1.27, 6.96], "Si92": [7.29, 1.24, 2.34], "Si93": [7.84, 2.89, 4.58], "Si94": [0.51, 8.15, 11.15], "Si95": [2.66, 1.13, 6.41], "Si96": [5.55, 4.38, 11.16], "Si97": [5.65, 4.84, 5.11], "Si98": [10.5, 10.73, 8.84], "Si99": [9.23, 7.66, 5.71], "Si100": [9.9, 10.86, 2.62], "Si101": [9.46, 4.92, 11.15], "Si102": [11.31, 9.56, 4.89], "Si103": [1.93, 7.63, 8.61], "Si104": [4.38, 3.44, 7.26], "Si105": [5.5, 5.56, 2.29], "Si106": [2.92, 10.8, 1.99], "Si107": [3.04, 4.97, 9.63], "Si108": [1.69, 7.47, 5.45], "C109": [11.07, 7.15, 1.85]}}, "gap_in_hse06_ev": 5.92, "gap_in_r2scan_ev": 4.71, "levels": [{"charges": "+3/+2", "above_valence_edge_in_hse06_ev": 0.48, "below_conduction_edge_in_hse06_ev": 5.44, "above_valence_edge_in_r2scan_ev": -0.22}, {"charges": "+2/+1", "above_valence_edge_in_hse06_ev": 4.05, "below_conduction_edge_in_hse06_ev": 1.87, "above_valence_edge_in_r2scan_ev": 2.97}, {"charges": "+1/0", "above_valence_edge_in_hse06_ev": 3.15, "below_conduction_edge_in_hse06_ev": 2.77, "above_valence_edge_in_r2scan_ev": 2.4}, {"charges": "0/−1", "above_valence_edge_in_hse06_ev": 3.76, "below_conduction_edge_in_hse06_ev": 2.16, "above_valence_edge_in_r2scan_ev": 2.84}, {"charges": "−1/−2", "above_valence_edge_in_hse06_ev": 3.88, "below_conduction_edge_in_hse06_ev": 2.04, "above_valence_edge_in_r2scan_ev": 3.06}, {"charges": "−2/−3", "above_valence_edge_in_hse06_ev": 5.05, "below_conduction_edge_in_hse06_ev": 0.87, "above_valence_edge_in_r2scan_ev": 4.04}, {"charges": "+2/0", "above_valence_edge_in_hse06_ev": 3.6, "below_conduction_edge_in_hse06_ev": 2.32, "above_valence_edge_in_r2scan_ev": 2.69}], "vertical_levels": [{"from_charge": "+3", "to_charge": "+2", "above_valence_edge_in_hse06_ev": 4.38, "below_conduction_edge_in_hse06_ev": 1.54}, {"from_charge": "+1", "to_charge": "+2", "above_valence_edge_in_hse06_ev": 2.54, "below_conduction_edge_in_hse06_ev": 3.38}, {"from_charge": "0", "to_charge": "+1", "above_valence_edge_in_hse06_ev": 0.7, "below_conduction_edge_in_hse06_ev": 5.22}, {"from_charge": "0", "to_charge": "−1", "above_valence_edge_in_hse06_ev": 5.56, "below_conduction_edge_in_hse06_ev": 0.36}, {"from_charge": "−1", "to_charge": "0", "above_valence_edge_in_hse06_ev": 1.78, "below_conduction_edge_in_hse06_ev": 4.14}, {"from_charge": "−1", "to_charge": "−2", "above_valence_edge_in_hse06_ev": 6.23, "below_conduction_edge_in_hse06_ev": -0.31, "notes_on_hse06": ["Here it lies within the conduction band."]}, {"from_charge": "−2", "to_charge": "−1", "above_valence_edge_in_hse06_ev": 1.71, "below_conduction_edge_in_hse06_ev": 4.21}, {"from_charge": "−3", "to_charge": "−2", "above_valence_edge_in_hse06_ev": 2.58, "below_conduction_edge_in_hse06_ev": 3.34}], "u_by_charge_in_hse06_ev": {"+2": 3.57, "+1": -0.89, "0": 0.61, "−1": 0.12, "−2": 1.17}, "states_in_hse06": [{"charge": "+3", "unpaired_electrons": 1, "carriers": "on or beside the defect", "lowest_of_the_charges_tried_at_fermi_levels": "below 0.48 eV", "formation_energy_in_r2scan_ev": -1.06, "correction_included_in_hse06_ev": 1.37, "bonds_of_the_added_C": "O at 1.17, O at 1.36 Å", "atoms_with_most_spin": [{"atom": "C109", "spin": 0.64}, {"atom": "O60", "spin": 0.2, "from_the_added_atom_angstrom": 1.2, "bonds": "C at 1.17 Å"}, {"atom": "O90", "spin": 0.12, "from_the_added_atom_angstrom": 1.4, "bonds": "C at 1.36, Si at 1.75, Hf at 2.22 Å"}], "other_minima": [{"uncorrected_energy_over_this_in_hse06_ev": 0.23, "unpaired_electrons": 1, "carriers": "some trapped elsewhere in the film"}], "unpaired_electrons_tried_in_either_method": [1], "starts": {"HSE06": 2, "r²SCAN": 26}, "largest_force_ev_per_angstrom": 0.016, "relaxed_positions_of_atoms_that_moved_over_0.15_angstrom": {"Hf1": [8.9, 1.46, 11.32], "Hf2": [4.27, 7.91, 1.38], "Hf3": [5.64, 10.79, 0.25], "Hf4": [7.01, 10.5, 9.0], "Hf6": [3.72, 9.72, 4.44], "Hf8": [4.91, 8.18, 9.25], "Hf11": [7.16, 8.75, 2.94], "Hf15": [2.72, 10.83, 9.98], "Hf16": [8.68, 8.55, 11.27], "Hf17": [-0.03, 0.34, 0.18], "O19": [3.54, 3.96, 8.41], "O20": [3.23, 6.52, 8.97], "O21": [10.37, 0.51, 10.17], "O23": [11.46, 9.5, 8.69], "O25": [8.89, 9.66, 9.19], "O30": [1.68, 7.57, 7.01], "O36": [5.9, 7.01, 2.41], "O37": [0.87, 7.4, 9.6], "O38": [2.28, 0.7, 8.32], "O40": [10.69, 8.55, 11.05], "O41": [9.98, 0.37, 7.46], "O42": [5.61, 9.41, 1.7], "O43": [1.5, 1.8, 5.88], "O44": [6.95, 8.26, 9.99], "O45": [6.01, 1.23, 1.5], "O47": [11.01, 2.34, 0.31], "O50": [7.39, 0.38, 7.31], "O51": [1.07, 0.08, 1.77], "O55": [8.85, 2.6, 7.92], "O58": [3.11, 10.56, 6.04], "O59": [5.56, 4.55, 3.57], "O60": [1.75, 5.04, 1.47], "O61": [3.52, 10.88, 0.41], "O64": [3.95, 1.9, 6.78], "O65": [7.54, 10.43, 11.38], "O67": [5.95, 3.15, 7.83], "O70": [4.41, 8.06, 11.23], "O72": [3.35, 0.29, 3.17], "O73": [1.05, 9.76, 10.79], "O74": [3.14, 7.86, 4.82], "O76": [4.99, 10.53, 9.97], "O77": [4.52, 4.33, 5.98], "O82": [6.93, 2.13, 3.76], "O83": [2.89, 9.03, 2.21], "O87": [7.16, 4.03, 5.54], "O89": [1.36, 1.36, 10.87], "O90": [3.83, 5.81, 1.95], "Si92": [7.3, 1.4, 2.41], "Si93": [7.99, 2.97, 4.67], "Si94": [0.01, 8.66, 10.1], "Si95": [2.61, 1.01, 6.75], "Si97": [5.79, 4.84, 5.17], "Si98": [10.23, 10.52, 8.8], "Si103": [2.07, 7.61, 8.54], "Si106": [2.73, 10.66, 1.86], "C109": [14.78, 4.96, 1.74]}}, {"charge": "+2", "unpaired_electrons": 0, "carriers": "on or beside the defect", "lowest_of_the_charges_tried_at_fermi_levels": "above 0.48 eV and below 3.60 eV", "formation_energy_in_r2scan_ev": -1.28, "correction_included_in_hse06_ev": 0.54, "bonds_of_the_added_C": "O at 1.13 Å", "unpaired_electrons_tried_in_either_method": [0, 2], "starts": {"HSE06": 2, "r²SCAN": 36}, "largest_force_ev_per_angstrom": 0.054, "relaxed_positions_of_atoms_that_moved_over_0.15_angstrom": {"Hf1": [8.9, 1.45, 11.31], "Hf2": [4.24, 7.85, 1.43], "Hf3": [5.62, 10.65, 0.26], "Hf4": [7.01, 10.5, 9.02], "Hf8": [4.92, 8.18, 9.28], "Hf11": [7.13, 8.63, 2.94], "Hf15": [2.74, 10.84, 9.98], "Hf16": [8.7, 8.56, 11.27], "Hf17": [-0.03, 0.33, 0.17], "O20": [3.24, 6.53, 8.96], "O21": [10.37, 0.5, 10.16], "O23": [11.47, 9.52, 8.66], "O25": [8.89, 9.67, 9.16], "O30": [1.69, 7.59, 7.01], "O36": [6.0, 6.99, 2.42], "O37": [0.87, 7.42, 9.58], "O38": [2.3, 0.7, 8.31], "O40": [10.71, 8.57, 11.03], "O41": [9.96, 0.39, 7.44], "O42": [5.61, 9.41, 1.82], "O43": [1.51, 1.8, 5.88], "O44": [6.97, 8.26, 9.99], "O45": [6.03, 1.16, 1.43], "O47": [11.01, 2.32, 0.3], "O50": [7.37, 0.39, 7.32], "O51": [1.08, 0.08, 1.75], "O55": [8.84, 2.61, 7.9], "O58": [3.11, 10.56, 6.01], "O59": [5.47, 4.58, 3.53], "O60": [1.68, 3.63, 1.25], "O61": [3.51, 10.87, 0.42], "O64": [3.97, 1.9, 6.77], "O65": [7.55, 10.41, 11.35], "O67": [5.94, 3.2, 7.81], "O69": [1.71, 4.6, 10.15], "O70": [4.52, 8.19, 11.28], "O72": [3.34, 0.32, 3.18], "O73": [1.06, 9.77, 10.77], "O74": [3.14, 7.87, 4.84], "O76": [4.99, 10.54, 9.96], "O77": [4.48, 4.34, 5.96], "O83": [2.89, 9.04, 2.26], "O87": [7.1, 4.03, 5.49], "O89": [1.36, 1.36, 10.86], "O90": [3.87, 5.96, 1.81], "Si94": [0.02, 8.68, 10.08], "Si95": [2.64, 1.01, 6.74], "Si98": [10.23, 10.53, 8.78], "Si103": [2.08, 7.62, 8.53], "Si105": [5.35, 5.46, 2.22], "Si106": [2.73, 10.65, 1.87], "C109": [14.6, 3.55, 1.7]}}, {"charge": "+1", "unpaired_electrons": 1, "carriers": "on or beside the defect", "formation_energy_in_r2scan_ev": 1.69, "correction_included_in_hse06_ev": 0.17, "bonds_of_the_added_C": "O at 1.15, Hf at 2.21 Å", "atoms_with_most_spin": [{"atom": "C109", "spin": 0.4}, {"atom": "Hf2", "spin": 0.28, "from_the_added_atom_angstrom": 2.2, "bonds": "O at 1.89, O at 2.02, O at 2.02, C at 2.21, O at 2.29 Å"}, {"atom": "O60", "spin": 0.17, "from_the_added_atom_angstrom": 1.1, "bonds": "C at 1.15 Å"}], "other_minima": [{"uncorrected_energy_over_this_in_hse06_ev": 0.15, "unpaired_electrons": 1}, {"uncorrected_energy_over_this_in_hse06_ev": 0.58, "unpaired_electrons": 1, "carriers": "some trapped elsewhere in the film"}], "unpaired_electrons_tried_in_either_method": [1], "starts": {"HSE06": 3, "r²SCAN": 32}, "largest_force_ev_per_angstrom": 0.027, "relaxed_positions_of_atoms_that_moved_over_0.15_angstrom": {"Hf2": [3.62, 7.81, 1.23], "Hf4": [7.02, 10.5, 9.02], "Hf8": [4.92, 8.2, 9.27], "Hf15": [2.77, 10.85, 9.97], "Hf16": [8.73, 8.57, 11.25], "Hf17": [0.01, 0.39, 0.21], "O19": [3.5, 3.97, 8.45], "O20": [3.23, 6.52, 9.03], "O21": [10.38, 0.56, 10.16], "O23": [11.52, 9.6, 8.68], "O25": [8.93, 9.69, 9.15], "O30": [1.74, 7.54, 7.01], "O37": [0.85, 7.44, 9.55], "O38": [2.3, 0.63, 8.28], "O40": [10.74, 8.6, 11.03], "O41": [9.97, 0.42, 7.44], "O43": [1.53, 1.79, 5.85], "O44": [7.0, 8.28, 9.98], "O45": [6.04, 0.81, 1.48], "O47": [11.06, 2.37, 0.31], "O50": [7.38, 0.38, 7.31], "O51": [1.16, 0.35, 1.78], "O59": [5.45, 4.51, 3.56], "O60": [0.64, 6.31, 0.88], "O61": [3.55, 10.85, 0.44], "O64": [3.96, 1.9, 6.82], "O65": [7.57, 10.42, 11.29], "O72": [3.49, 0.43, 3.18], "O73": [1.09, 9.79, 10.82], "O74": [3.16, 7.86, 4.82], "O75": [6.15, 4.7, 0.98], "O76": [5.0, 10.52, 9.96], "O77": [4.44, 4.33, 5.99], "O89": [1.39, 1.38, 10.82], "O90": [4.27, 6.2, 1.99], "Si94": [0.05, 8.72, 10.08], "Si95": [2.64, 0.98, 6.7], "Si98": [10.25, 10.58, 8.78], "Si103": [2.09, 7.61, 8.54], "Si105": [5.68, 5.5, 2.31], "Si106": [2.78, 10.82, 1.92], "C109": [13.56, 6.95, 0.92]}}, {"charge": "0", "unpaired_electrons": 0, "carriers": "on or beside the defect", "lowest_of_the_charges_tried_at_fermi_levels": "above 3.60 eV and below 3.76 eV", "formation_energy_in_r2scan_ev": 4.09, "bonds_of_the_added_C": "O at 1.24, Si at 1.86, Hf at 2.18 Å", "other_minima": [{"uncorrected_energy_over_this_in_hse06_ev": 0.63, "unpaired_electrons": 2}], "unpaired_electrons_tried_in_either_method": [0, 2], "starts": {"HSE06": 2, "r²SCAN": 44}, "largest_force_ev_per_angstrom": 0.026, "relaxed_positions_of_atoms_that_moved_over_0.15_angstrom": {"Hf3": [5.79, 10.02, 0.37], "Hf11": [6.92, 8.46, 3.05], "Hf16": [8.71, 8.62, 11.28], "O30": [1.67, 7.48, 7.09], "O38": [2.05, 0.81, 7.84], "O40": [10.22, 7.82, 12.67], "O42": [5.15, 8.99, 2.23], "O45": [6.13, 0.65, 1.48], "O51": [1.36, 0.56, 1.74], "O53": [7.46, 8.79, 1.14], "O60": [1.86, 7.37, 0.29], "O61": [3.69, 10.4, 0.55], "O65": [7.84, 10.55, 11.21], "O70": [4.77, 8.12, 11.33], "O76": [5.42, 10.31, 10.07], "O83": [2.55, 9.22, 2.5], "Si94": [0.67, 8.04, 11.15], "C109": [10.84, 8.13, -0.09]}}, {"charge": "−1", "unpaired_electrons": 1, "carriers": "on or beside the defect", "lowest_of_the_charges_tried_at_fermi_levels": "above 3.76 eV and below 3.88 eV", "formation_energy_in_r2scan_ev": 6.93, "correction_included_in_hse06_ev": 0.07, "bonds_of_the_added_C": "O at 1.35, Si at 1.80, Si at 1.84 Å", "atoms_with_most_spin": [{"atom": "C109", "spin": 0.69}, {"atom": "O40", "spin": 0.15, "from_the_added_atom_angstrom": 1.4, "bonds": "C at 1.35, Hf at 1.99 Å"}], "other_minima": [{"uncorrected_energy_over_this_in_hse06_ev": 0.28, "unpaired_electrons": 1}], "unpaired_electrons_tried_in_either_method": [1, 3], "starts": {"HSE06": 2, "r²SCAN": 26}, "largest_force_ev_per_angstrom": 0.038, "relaxed_positions_of_atoms_that_moved_over_0.15_angstrom": {"Hf1": [8.53, 1.62, 11.04], "Hf3": [5.75, 10.11, 0.27], "Hf4": [7.13, 10.44, 8.87], "Hf6": [3.84, 9.61, 4.16], "Hf9": [7.69, 6.62, 8.96], "Hf11": [6.94, 8.61, 3.01], "Hf12": [7.4, 3.43, 8.96], "Hf15": [1.67, 10.64, 9.33], "Hf16": [8.68, 8.85, 11.23], "Hf17": [-0.11, 0.38, 0.31], "O19": [3.2, 3.89, 8.34], "O20": [3.18, 6.34, 9.22], "O21": [10.27, 0.6, 10.3], "O26": [10.98, 4.95, 10.23], "O30": [1.84, 7.35, 7.07], "O33": [6.66, 2.93, 10.98], "O34": [8.56, 5.03, 8.25], "O36": [6.7, 6.74, 2.72], "O37": [0.76, 7.45, 9.52], "O38": [2.08, 0.69, 7.84], "O40": [10.32, 8.33, 12.22], "O41": [9.95, 0.65, 7.55], "O42": [5.16, 9.1, 2.2], "O46": [4.4, 4.47, 10.72], "O48": [8.96, 6.76, 10.65], "O50": [7.49, 0.14, 7.01], "O51": [1.26, 0.46, 1.69], "O53": [7.44, 8.88, 1.04], "O54": [8.68, 1.67, 5.24], "O55": [8.6, 2.75, 7.42], "O58": [3.21, 10.59, 5.7], "O60": [2.12, 7.37, 0.06], "O61": [3.64, 10.41, 0.49], "O65": [7.69, 10.67, 11.06], "O67": [5.7, 3.36, 8.03], "O69": [1.86, 4.33, 10.54], "O70": [4.88, 8.15, 11.33], "O72": [3.54, 0.37, 3.09], "O73": [0.76, 9.56, 11.14], "O74": [3.16, 7.82, 4.84], "O75": [6.13, 4.82, 1.04], "O79": [7.48, 1.37, 9.28], "O81": [2.89, 8.86, 8.98], "O83": [2.53, 9.17, 2.44], "O84": [6.75, 5.23, 10.11], "O85": [9.22, 3.11, 10.0], "O88": [0.72, 8.63, 4.97], "O89": [1.1, 1.19, 10.6], "Si91": [8.62, 1.24, 6.82], "Si94": [0.75, 7.91, 11.1], "Si96": [5.93, 4.35, 11.22], "Si101": [10.21, 5.85, 11.34], "Si103": [2.09, 7.43, 8.63], "Si106": [2.8, 10.73, 1.86], "Si107": [3.17, 4.74, 9.71], "C109": [11.2, 7.37, 0.11]}}, {"charge": "−2", "unpaired_electrons": 0, "carriers": "on or beside the defect", "lowest_of_the_charges_tried_at_fermi_levels": "above 3.88 eV and below 5.05 eV", "formation_energy_in_r2scan_ev": 9.99, "correction_included_in_hse06_ev": 0.45, "bonds_of_the_added_C": "O at 1.54, Si at 1.82, Hf at 2.13, Hf at 2.24 Å", "other_minima": [{"uncorrected_energy_over_this_in_hse06_ev": 0.23, "unpaired_electrons": 0}], "unpaired_electrons_tried_in_either_method": [0, 2], "starts": {"HSE06": 2, "r²SCAN": 41}, "largest_force_ev_per_angstrom": 0.029, "relaxed_positions_of_atoms_that_moved_over_0.15_angstrom": {"Hf2": [3.49, 8.02, 1.18], "Hf3": [5.85, 10.02, 0.38], "Hf5": [11.81, 2.07, 4.64], "Hf8": [4.94, 8.4, 9.33], "Hf11": [6.91, 8.21, 3.05], "Hf15": [1.73, 10.83, 9.54], "Hf17": [0.06, 0.69, 0.8], "O22": [11.27, 1.63, 2.67], "O27": [1.08, 6.21, 5.07], "O30": [1.63, 7.72, 7.15], "O36": [6.57, 6.39, 2.61], "O37": [0.74, 7.74, 9.69], "O38": [2.19, 0.82, 7.99], "O42": [5.16, 8.95, 2.22], "O45": [6.28, 0.72, 1.31], "O47": [11.05, 2.53, 0.28], "O49": [5.74, 9.11, 4.73], "O51": [1.72, 0.86, 1.79], "O52": [11.62, 4.0, 3.56], "O53": [7.32, 8.66, 1.05], "O59": [5.06, 4.55, 3.57], "O61": [3.79, 10.45, 0.53], "O62": [10.64, 9.5, 3.3], "O63": [11.39, 11.21, 5.09], "O65": [8.01, 10.38, 11.22], "O70": [4.72, 8.11, 11.32], "O72": [3.92, 0.4, 3.17], "O73": [0.82, 9.9, 11.34], "O75": [5.76, 4.54, 1.0], "O76": [5.52, 10.26, 10.09], "O81": [2.91, 9.07, 9.08], "O83": [2.61, 9.38, 2.53], "O88": [0.75, 8.82, 4.92], "O90": [3.99, 6.31, 1.92], "Si94": [0.51, 8.28, 11.23], "Si100": [9.52, 9.94, 2.22], "Si105": [5.31, 5.45, 2.25], "Si106": [3.09, 10.89, 1.94], "Si108": [1.69, 7.63, 5.51], "C109": [8.69, 8.41, 1.7]}}, {"charge": "−3", "unpaired_electrons": 1, "carriers": "on or beside the defect", "lowest_of_the_charges_tried_at_fermi_levels": "above 5.05 eV", "formation_energy_in_r2scan_ev": 14.02, "correction_included_in_hse06_ev": 1.07, "bonds_of_the_added_C": "Si at 1.77, Hf at 2.14, Hf at 2.25 Å", "atoms_with_most_spin": [{"atom": "C109", "spin": 0.73}], "unpaired_electrons_tried_in_either_method": [1], "starts": {"HSE06": 1, "r²SCAN": 26}, "largest_force_ev_per_angstrom": 0.019, "relaxed_positions_of_atoms_that_moved_over_0.15_angstrom": {"Hf2": [3.4, 8.04, 1.19], "Hf3": [5.71, 10.03, 0.35], "Hf5": [11.87, 2.1, 4.66], "Hf6": [3.94, 9.66, 4.22], "Hf8": [4.96, 8.4, 9.31], "Hf11": [6.98, 8.3, 2.9], "Hf16": [8.78, 8.33, 11.51], "Hf17": [0.06, 0.68, 0.81], "O21": [10.4, 0.76, 10.09], "O22": [11.26, 1.64, 2.73], "O25": [9.33, 9.65, 8.93], "O27": [1.15, 6.19, 5.07], "O30": [1.66, 7.64, 7.18], "O31": [10.25, 8.97, 5.87], "O36": [6.54, 6.46, 2.67], "O37": [0.75, 7.74, 9.72], "O42": [5.05, 8.97, 2.25], "O45": [6.34, 0.68, 1.27], "O47": [11.07, 2.51, 0.29], "O51": [1.69, 0.93, 1.83], "O52": [11.62, 4.03, 3.56], "O53": [6.98, 8.59, 0.83], "O57": [8.59, 2.01, 1.51], "O59": [5.04, 4.57, 3.54], "O60": [1.57, 7.6, 0.49], "O61": [3.68, 10.48, 0.54], "O62": [10.84, 9.73, 3.35], "O63": [11.58, 11.25, 5.24], "O64": [4.04, 1.98, 6.79], "O65": [8.13, 10.34, 11.16], "O67": [5.85, 3.45, 7.88], "O70": [4.52, 8.14, 11.28], "O72": [3.91, 0.43, 3.15], "O73": [0.79, 9.9, 11.34], "O75": [5.8, 4.61, 1.0], "O76": [5.52, 10.26, 10.06], "O81": [2.91, 9.07, 9.05], "O83": [2.53, 9.42, 2.56], "O87": [6.86, 3.87, 5.31], "O88": [0.77, 8.79, 5.01], "O90": [3.96, 6.32, 1.9], "Si92": [7.46, 1.14, 2.31], "Si94": [0.43, 8.28, 11.25], "Si100": [9.64, 9.9, 2.28], "Si102": [11.33, 9.72, 4.89], "Si103": [1.99, 7.73, 8.72], "Si105": [5.31, 5.51, 2.26], "Si106": [3.04, 10.92, 1.97], "Si108": [1.74, 7.61, 5.55], "C109": [9.0, 8.28, 1.93]}}]}